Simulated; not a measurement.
{"formula": "RhPd3B2", "space_group": "Pm", "property": "optical response and colour of a metal", "method": {"name": "r²SCAN", "program": "dft", "known_error": "In our tests on 21 metals, its reflectance near 633 nm missed the measured one by 4 percentage points in the median, but by 19 to 28 in copper, TiN and AuAl₂, and in an earlier test by 38 in VN."}, "notes": ["The spectrum is that of independent particles, without local fields or spin–orbit coupling. The free electrons' damping isn't calculated, but taken as 0.1 eV. The transitions between bands are smeared by 0.1 eV, and their lifetimes, which would smooth peaks and dips, are left out.", "A reflectance is a flat surface's at normal incidence, and the colour is that of its mirror reflection in daylight. They and ε are means over polarisations. The film is free-standing and has that mean ε, and the sunlight is AM1.5G. The sphere is far smaller than the wavelength, and a value for a range is a mean over photon energy.", "The lowest plasmon is taken as the first energy at which ε₁ rises through zero with an ε₂ under 2, or under 5 if that zero is sharp."], "values": {"unscreened_plasma_energy_of_free_electrons_eV": 5.13, "least_unscreened_plasma_energy_over_polarisations_eV": 3.57, "polarisation_of_plasmon_and_onset": "in the direction in which the crystal conducts best", "lowest_plasmon_eV": null, "interband_onset_eV": null, "reflectance_percent": {"450 nm": 43, "550 nm": 46, "633 nm": 50, "650 nm": 50}, "permittivity_at_633_nm": {"ε1": 1.2, "ε2": 16}, "interband_ε2": {"0.5 eV": 41, "0.75 eV": 23, "1 eV": 14, "1.25 eV": 16, "1.5 eV": 17, "2 eV": 15, "3 eV": 11, "5 eV": 9.6}, "colour_CIELAB": {"L*": 74, "a*": 1, "b*": 4, "C*": 5}, "sunlight_absorbed_by_an_opaque_piece_percent": 44, "daylight_through_a_10_nm_film_percent": 31, "width_of_hyperbolic_range_eV": 0.0, "absorption_of_a_small_sphere_in_water_um2_per_um3": {"400 to 700 nm": 19, "700 to 1350 nm": 6.5}, "mean_interband_ε2_from_800_to_2500_nm": 20}, "structure": {"cell": {"a": 4.863, "b": 3.17, "c": 4.863, "beta": 91.54}, "sites": [["Rh", "1a", 0, 0, 0], ["Pd", "1a", 0.5015, 0, 0.2841], ["Pd", "1b", 0.502, 0.5, 0.7846], ["Pd", "1b", 0.9973, 0.5, 0.4968], ["B", "1a", 0.7556, 0, 0.649], ["B", "1b", 0.2334, 0.5, 0.127]], "relaxed_in": "r²SCAN", "starting_structure": "a calculated one from the Open Quantum Materials Database"}, "ground_state": {"method": "r²SCAN", "program": "dft", "energy_above_hull_meV_per_atom": 13, "magnetic_order": "none"}, "notes_on_the_results": {"notes": ["The free electrons' plasma energy is 5.13 eV (6.1 nearly perpendicular to the ab plane, 5.4 at 7° from a and 3.6 along b). The plasmon is given for light polarised in the direction in which the crystal conducts best. That polarisation's ε₁ first rises through zero at 2.69 eV, but with an ε₂ of 8.8 that is too damped to count as a plasmon. That polarisation has no plasmon up to 24 eV.", "Up to 8 eV, the mean ε₂ of the transitions between bands has a local peak of 19 at 1.4 eV. For light polarised in the direction in which the crystal conducts best, the ε₂ of the transitions between bands is already over 1 at 0.3 eV, the lowest energy that is looked at, so no onset is given.", "At 633 nm, by axis, ε is −3.0 + 9.9i at 14° from c, 0.83 + 15i at 13° from a and 5.7 + 23i along b. Depending on the polarisation, the reflectance runs from 48 to 52%, a contrast of 4 points.", "The absorption of a small sphere of it in water has no strong, clear peak between 0.5 and 5 eV, but rises to 47 μm² per μm³ by 5 eV. The sphere's plasmon needs ε₁ near −3.5 and a small ε₂.", "From 0.80 eV to 2.70 eV, ε₁ is negative for one polarisation and positive for another, and that is the widest of several such stretches. But to count as hyperbolic it has to be larger in size than ε₂ in both, and no such range is 0.05 eV wide. Within that stretch it comes nearest at 1.20 eV, where ε is −25 + 12i perpendicular to the ab plane and 16 + 19i along b."]}, "run_times": {"this_property": ["r²SCAN single point with independent-particle optics (6 atoms, 784 k-points, 392-point k-mesh for the optics, 85 bands, k·p interpolation between the k-points): 1.7 min on 4 vCPUs (AMD EPYC)."]}}